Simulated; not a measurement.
{"formula": "Zr3N4", "space_group": "I-43d", "property": "surface energy and band edges", "of": {"face": "(2 1 1)", "terminations": ["half a plane of N, with N at 0.36 Å and Zr at 0.70 Å beneath it as cut", "half a plane of N, with N at 0.31 Å and Zr at 1.02 Å beneath it as cut"]}, "method": {"name": "r²SCAN on a slab, with HSE06 for the band edges that are marked so", "program": "dft", "known_error": "We haven't tested such a face's values against measurement."}, "notes": ["The cut leaves half of one plane on each side, and a face that ends in a whole plane can have very different values.", "The cut breaks 35.6 Zr–N (2.22 to 2.49 Å) bonds per nm², for the two new faces together.", "The slab's two sides differ, so its energy and stress are their means, and any pair of numbers is in the order of the terminations.", "The slab is bare and stoichiometric. A learned potential (PET-OMat) chose its cut and starting positions, from which r²SCAN relaxed it, with its middle held. A reconstruction may have been missed.", "The remaining notes are on the crystal's structure and ground state.", "The measured crystal that matches it was made under high pressure, and may be only metastable at normal pressure.", "A real form can lie above another if it is made at high pressure or temperature. DFT can also misrank two forms, as r²SCAN puts rutile above anatase, and hcp Co above bcc."], "caution": "Some of these results are doubtful; see the notes after them.", "values": {"mean_surface_energy_J_per_m2": 1.96, "ionisation_energy_eV": null, "electron_affinity_eV": null, "mean_tensile_surface_stress_averaged_over_directions_N_per_m": -0.2, "outer_atoms_move_out_from_slab_middle_A": [{"N": -0.06}, {"N": -0.15}]}, "structure": {"cell": {"a": 6.776}, "sites": [["Zr", "12a", 0.375, 0, 0.25], ["N", "16c", 0.0647, 0.0647, 0.0647]], "relaxed_in": "r²SCAN", "starting_structure": "a measured one from the Crystallography Open Database", "slab": {"atoms": 84, "thickness_A": 16.6, "surface_cell": {"a": 5.87, "b": 9.58, "gamma": 90.0}}}, "ground_state": {"method": "r²SCAN", "program": "dft", "energy_above_hull_meV_per_atom": 61, "magnetic_order": "none"}, "notes_on_the_results": {"notes": ["Once relaxed, the slab seems to have an electric field inside, which tilts its levels from one face to the other. So its levels are unreliable, and aren't given as values.", "Relaxing moves N atoms by up to 1.6 Å, so the values are of a face that has rearranged, and may no longer end as it was cut.", "The slab has a gap of at most 0.3 eV, because its faces have states of their own or charge passes between them. Moments or a larger reconstruction could widen the gap and lower the energy.", "The surface stress isn't converged with thickness: a thinner slab gives -0.4 N/m.", "Another cut of this face, which the learned potential puts about as low or lower, wasn't calculated to the end or failed a check.", "The remaining notes are on the crystal's structure and ground state.", "The crystal lies 61 meV per atom above another structure of this formula, one from the Materials Project in space group Pnma.", "At its size, the gap in r²SCAN is typically 20 to 40% too narrow, by our tests, and can be under half the real one."]}, "run_times": {"this_property": ["The learned potential PET-OMat, first guess at the structure, which DFT may not use (14 atoms): 7 s on 4 vCPUs (AMD EPYC).", "The learned potential PET-OMat, screening and relaxations of candidate slabs, 3 runs (at most 128 atoms): from 1.7 min (1 face) to 2.8 min (8 faces) on 16 vCPUs (Intel Xeon), summing to 6.4 min.", "r²SCAN single point, 18 runs: from 12 s (14 atoms, 195 k-points) to 5.2 min (84 atoms, 60 k-points, cell with vacuum) on 16 vCPUs (AMD EPYC), summing to 26 min.", "r²SCAN single point, 5 runs: from 9 s (14 atoms, 72 k-points) to 1.7 min (14 atoms, 1,440 k-points) on 4 vCPUs (AMD EPYC), summing to 4.2 min.", "r²SCAN relaxation in a fixed cell, 6 runs (cell with vacuum): from 46 s (84 atoms, 6 k-points, 7 steps) to 3.6 min (140 atoms, 12 k-points, 6 steps) on 16 vCPUs, summing to 7.8 min.", "r²SCAN single point with band energies, 3 runs (cell with vacuum): from 72 s (84 atoms, 9 k-points, bands at 16 k-points) to 3.5 min (140 atoms, 15 k-points, bands at 14 k-points) on 16 vCPUs (AMD EPYC), summing to 6.8 min.", "r²SCAN single point with band energies, 2 runs (14 atoms, bands at 1 k-point): 6 s (4×4×4 k-mesh) and 7 s (5×5×5 k-mesh) on 4 vCPUs (AMD EPYC).", "HSE06 single point with band energies (14 atoms, 5×5×5 k-mesh, bands at 1 k-point): 34 s on 16 vCPUs (AMD EPYC).", "HSE06 single point, 3 runs (cell with vacuum): from 8.4 min (56 atoms, 4 k-points) to 97 min (84 atoms, 6 k-points) on 16 vCPUs (AMD EPYC), summing to 2.0 h.", "Together these used 45 vCPU-hours.", "These runs were for 6 cuts of its faces together."]}}